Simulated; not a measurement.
{"fragment": "CH3CH2I", "formula": "C2H5I", "covered_by": "Cl*, 6 in the cell, or 5.9 a nm²", "face": "Ru(0001)", "about": "Part of a network of reactions for the thermal atomic layer deposition of Ru on itself. The slab was cut from the crystal at rev-vdW-DF2's lattice (a = 2.711, c = 4.276 Å), and is 6.4 Å thick, with its lowest 50% of atoms held. In rev-vdW-DF2's tests of this slab with Cl, CO and an adatom, a finer k-mesh than the energies' moved an energy of adsorption by up to 0.01 eV (0.5%), a wider cell (where the site was the same) by 0.01 eV (0.6%), and more held layers by 0.07 eV (3.3%), where the percentages are of those energies' mean size.", "method": "Plane-wave PAW DFT in our DFT code. rev-vdW-DF2 made the structures and vibrations, from starts that learned potentials proposed, and r²SCAN+rVV10, optB88-vdW and RPBE are single points on those structures. optB88-vdW is close kin to rev-vdW-DF2, so their agreement shows little. RPBE has no dispersion, so it binds large fragments too weakly, to the slab and to each other. A star marks what is adsorbed. Energies are electronic, with no zero-point energy unless they say so. PET-MAD ran with D3 dispersion. The slab is Ru64, with its lowest 32 atoms held, in a cell of 1.02 nm² by 25 Å, with a dipole correction. Its k-mesh is 2×2 shifted for structures and 3×3 shifted for energies, which are extrapolated from a Gaussian smearing of 0.2 eV. Each energy had a search for lower electronic states. rev-vdW-DF2's also tested for a magnet, and the other methods have spin only where it found one. In a bond or a structure the slab's atoms are marked (s) and the layer's (l), and z is from the slab's highest atom under the layer alone. Atoms count as bonded within 1.22 times the sum of their covalent radii plus 0.1 Å, and hollows of different stacking aren't told apart. Wavenumbers are with the slab held still, so by the reduced mass the stretch of a bond to one of its atoms is too low, by up to about half where that atom is much the lighter. The layer is held still too, so the stretch of a heavy atom's bond to one of its light atoms can be several times too low. The layer's copies are spectators, and whatever the equation names is added to them. Every structure has that same count, which stay whole on the slab but are arranged anew, and its energy is taken against the layer alone, as its own search arranged it, which needn't be the lowest way. What is added can squeeze the spectators into the rest of a small cell, which can cost more than on a wide face at this coverage. Only a metal atom that is added, bare or in a complex, may bond to spectators, and not if one of its ligands is their like. Any other bond to one counts as another species, and so as another step. Whether such a layer would form, or last at a process's temperature, isn't tested here.", "the_layer_alone_in_rev-vdW-DF2": {"copies_by_their_bonds": {"Cl to 3 Ru": 4, "Cl to 2 Ru": 2}}, "known_errors": ["Against 9 binding energies of H, O and small molecules on Ru, Rh and Ir, derived from measurements, the mean absolute error was 0.33 eV (29% of the mean size) in rev-vdW-DF2, 0.49 (43%) in r²SCAN+rVV10, 0.33 (29%) in optB88-vdW and 0.29 (25%) in RPBE. In rev-vdW-DF2, all of them were too strong. RPBE's error is mostly that of NH₃ and two alkanes, which it binds too weakly or not at all. In rev-vdW-DF2, 7 differences between them of over 0.2 eV (0.61 on average) were 25% off, and 100% had the right sign. So rev-vdW-DF2 missed our pass mark (0.2 eV and 25%, with differences under 50% off and 85% right in sign). Trends between faces are barely tested. No measured case had a halogen, a precursor or a large ligand, or was on Mo or a compound.", "That check is of clean faces. Among spectators only two values were checked, water's binding among O on Ru and CO's barrier to burning among O on Rh (with 0.44 of a layer, against the measured 0.5), and the mean absolute error was 0.18 eV (20% of the mean size) in rev-vdW-DF2, 0.33 (37%) in r²SCAN+rVV10, 0.18 (21%) in optB88-vdW and 0.27 (30%) in RPBE. These are too few for a pass.", "A lower arrangement may exist. A fragment that is no step's reactant has seldom had such a start.", "Of 161 random states and tops on covered faces, a search twice as long from another seed found one lower by over 0.1 eV for 29 (18%), by 1.12 eV at most, and only a higher one for 25. It found one for 1 of the 2 that had none.", "In 14 random cases with no spin in the narrower cells, VASP's r²SCAN+rVV10 gave the saddles' heights over their two ends within 0.008 eV of this program's on average (1.0% of their mean size), and 0.04 eV at worst."], "search": "The learned potential PET-MAD relaxed 72 starts, and then 48 changes to the lowest. Another learned potential relaxed the lowest again. DFT relaxed 5 of the proposed structures.", "reaction": "CH3CH2I(g) → CH3CH2I*", "its_energy_eV": {"covered": {"rev-vdW-DF2": -1.14, "r²SCAN+rVV10": -1.3, "optB88-vdW": -1.24, "RPBE": -0.15, "range": "1.15 eV, 120% of their mean size (0.16 eV without RPBE)", "signs": "agree"}, "clean": {"rev-vdW-DF2": -1.43, "r²SCAN+rVV10": -1.64, "optB88-vdW": -1.4, "RPBE": -0.44}}, "rise_from_the_clean_face_eV": {"rev-vdW-DF2": 0.29, "r²SCAN+rVV10": 0.34, "optB88-vdW": 0.16, "RPBE": 0.29, "range": "0.18 eV, 67% of their mean size (0.18 eV without RPBE)", "signs": "agree"}, "in_rev-vdW-DF2": {"bonded": "I to 1 Ru", "bonded_on_the_clean_face": "I to 3 Ru", "bonds_to_the_slab_Å": {"I8–Ru(s)": [2.69]}, "own_bonds_Å": {"C1–H2": 1.1, "C1–H3": 1.1, "C1–H4": 1.1, "C1–C5": 1.51, "C5–H6": 1.09, "C5–H7": 1.09, "C5–I8": 2.21}, "bader_charge_e": 0.23, "bader_charges_e": {"C1": 0.04, "H2": 0.01, "H3": 0.02, "H4": 0.02, "C5": -0.13, "H6": 0.06, "H7": 0.06, "I8": 0.15}, "work_function_eV": {"the_layer_alone": 5.26, "with_it": 4.43}, "wavenumbers_cm-1": "29 43 59 80 99 133 241 245 455 738 936 944 1036 1165 1208 1361 1415 1432 1445 2937 2995 3015 3023 3089", "to_the_nearest_spectators_Å": ["H7–Cl(l) 2.69", "H7–Cl(l) 2.79", "I8–Cl(l) 3.48"], "structure_Å": "C1 0.00 0.00 5.27; H2 -0.42 0.88 5.78; H3 -0.74 -0.81 5.31; H4 0.89 -0.32 5.85; C5 0.43 0.31 3.86; H6 1.14 1.14 3.77; H7 0.79 -0.56 3.31; I8 -1.31 0.99 2.70; Ru(s) -0.91 0.87 0.03; Cl(l) -0.14 -2.76 2.06; Cl(l) 3.16 -0.03 1.94; Cl(l) -4.58 1.98 2.05"}, "run_times": ["a search for a fragment's layers with the learned potential PET-MAD (77 atoms): 969 s on 16 vCPUs (AMD EPYC).", "anneals by molecular dynamics, and relaxations with a learned potential, and not DFT (70 atoms): 92 s on one shared H100.", "relaxations with a learned potential, and not DFT, 2 runs (70 to 78 atoms): 1 s each on one shared H100.", "rev-vdW-DF2 relaxation of a slab in our DFT code, 9 runs (70 to 78 atoms): 33 to 593 s each on 16 vCPUs (AMD EPYC, Intel Xeon).", "rev-vdW-DF2 single point on a slab in our DFT code, with a search for lower electronic states, 4 runs (70 to 78 atoms): 27 to 676 s each on 16 vCPUs (AMD EPYC, Intel Xeon).", "a search for a fragment's poses with the learned potential PET-MAD (72 atoms): 176 s on 16 vCPUs (AMD EPYC).", "a search for a fragment's poses among spectators with the learned potential PET-MAD (78 atoms): 377 s on 16 vCPUs (Intel Xeon).", "r²SCAN+rVV10 single point on a slab in our DFT code, with a search for lower electronic states, 2 runs (70 to 78 atoms): 141 to 460 s each on 16 vCPUs (AMD EPYC, Intel Xeon).", "optB88-vdW single point on a slab in our DFT code, with a search for lower electronic states, 2 runs (70 to 78 atoms): 41 to 126 s each on 16 vCPUs (AMD EPYC, Intel Xeon).", "RPBE single point on a slab in our DFT code, with a search for lower electronic states, 2 runs (70 to 78 atoms): 38 to 43 s each on 16 vCPUs (AMD EPYC).", "rev-vdW-DF2 force constants of an adsorbate by finite differences in our DFT code, 2 runs (78 atoms): 451 to 756 s each on 16 vCPUs (AMD EPYC, Intel Xeon)."]}